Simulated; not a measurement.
{"formula": "RbK2YF6", "space_group": "P2_1/c", "property": "effective masses", "method": {"name": "r²SCAN without spin–orbit coupling or phonons, as the bare bands' conductivity masses, averaged over each edge's carriers at 300 K", "program": "The DFT code and BoltzTraP2 26.3.1", "known_error": "We have no test on bands as narrow as its holes', whose masses depend strongly on the functional, and whose real carriers often hop as small polarons, while in our tests the electrons' masses of 12 semiconductors were 8% off HSE06's."}, "notes": ["A carrier's mass is the harmonic mean over directions.", "The distance to the next band is the least at one k-point, among the states within 0.1 eV of the edge.", "Coordinates of k are in the reciprocal axes of the conventional cell.", "The remaining notes are on the crystal's structure and ground state.", "The gap of a halide in r²SCAN is typically 25 to 35% too narrow, by our tests."], "structure": {"cell": {"a": 6.371, "b": 6.747, "c": 10.907, "beta": 123.69}, "sites": [["Rb", "2a", 0, 0, 0], ["K", "4e", 0.217, 0.0478, 0.7311], ["Y", "2d", 0.5, 0, 0.5], ["F", "4e", 0.1763, 0.1608, 0.464], ["F", "4e", 0.2471, 0.7442, 0.4036], ["F", "4e", 0.4105, 0.0918, 0.2846]], "relaxed_in": "r²SCAN", "starting_structure": "a calculated one from the Alexandria database"}, "values": {"electron_mass_mₑ": 0.59, "electron_masses_by_direction_mₑ": {"at 21° from [101]": 0.57, "at 13° from [10−1]": 0.58, "along b": 0.61}, "electron_density_of_states_mass_mₑ": 0.58, "effective_density_of_conduction_states_at_300_K_per_cm3": 1.1e+19, "conduction_bottom_at": "Γ", "distance_to_the_next_conduction_band_eV": 1.58, "hole_mass_mₑ": 21, "hole_masses_by_direction_mₑ": {"at 2° from the normal to the ab plane": 13, "along b": 25, "at 2° from a": 36}, "hole_density_of_states_mass_mₑ": 21, "effective_density_of_valence_states_at_300_K_per_cm3": 2.4e+21, "valence_top_at": "zone-boundary point k = (0.5, 0, 0)", "distance_to_the_next_valence_band_eV": 0.0}, "ground_state": {"method": "r²SCAN", "program": "dft", "energy_above_hull_meV_per_atom": 28, "magnetic_order": "none"}, "run_times": {"this_property": ["r²SCAN single point with band energies, 5 runs (20 atoms, 24 k-points): from 13 s (bands at 45 k-points) to 42 s (bands at 320 k-points) on 16 vCPUs (Intel Xeon), summing to 1.9 min.", "BoltzTraP2, band interpolation and Boltzmann transport (20 atoms, 19 bands, 318 irreducible k-points): 10 s on 4 vCPUs (AMD EPYC).", "Together these used 32 vCPU-minutes."]}}